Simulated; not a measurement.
{"formula": "LaMg3In2", "space_group": "Immm", "property": "electric field gradients and quadrupole couplings", "method": {"name": "r²SCAN", "program": "dft", "known_error": "In our tests on 74 crystals, 83 quadrupole couplings of various elements lay typically 10% from the measured ones, and within 25% four times in five, though small ones can be far off."}, "notes": ["The gradients are for atoms at rest. Vzz is the tensor's principal value of largest size. A coupling is the size of eQVzz/h, for the isotope's tabulated quadrupole moment Q (Stone, IAEA, INDC(NDS)-0833, 2021). A site's number counts its element's sites in the structure's order.", "Spin–orbit coupling is left out, which can move the gradients at and beside In. In our tests it moved some heavy elements' by next to nothing, and Bi's in Bi₂Se₃ by over half."], "caution": "Some of these results are doubtful; see the notes after them.", "values": {"sites": {"La": {"Vzz_1e21_V_per_m2": 11.1, "asymmetry": 0.03, "isotope": "139La", "quadrupole_coupling_size_MHz": 55.4, "highest_NQR_line_MHz": 11.9}, "Mg1": {"Vzz_1e21_V_per_m2": -1.02, "asymmetry": 0.5, "isotope": "25Mg", "quadrupole_coupling_size_MHz": 4.93, "highest_NQR_line_MHz": 1.41}, "Mg2": {"Vzz_1e21_V_per_m2": -1.34, "asymmetry": 0.94, "isotope": "25Mg", "quadrupole_coupling_size_MHz": 6.45, "highest_NQR_line_MHz": 1.72}, "In1": {"Vzz_1e21_V_per_m2": 6.4, "asymmetry": 0.33, "Vzz_axis": "along b (towards a neighbouring In)", "isotope": "115In", "quadrupole_coupling_size_MHz": 119, "highest_NQR_line_MHz": 19.7}, "In2": {"Vzz_1e21_V_per_m2": -7.93, "asymmetry": 0.92, "Vzz_axis": "along a", "isotope": "115In", "quadrupole_coupling_size_MHz": 148, "highest_NQR_line_MHz": 22.9}}}, "structure": {"cell": {"a": 4.828, "b": 8.718, "c": 15.014}, "sites": [["La", "4i", 0, 0, 0.1314], ["Mg", "4g", 0, 0.3354, 0], ["Mg", "8l", 0, 0.1963, 0.33], ["In", "4h", 0, 0.3403, 0.5], ["In", "4j", 0.5, 0, 0.3044]], "relaxed_in": "r²SCAN", "starting_structure": "a calculated one from the Alexandria database"}, "ground_state": {"method": "r²SCAN", "program": "dft", "energy_above_hull_meV_per_atom": 42, "magnetic_order": "none"}, "notes_on_the_results": {"notes": ["By Löwdin's projections, In1's p orbital along the axis of Vzz holds 0.94 electrons, and the two across it 1.11 each on average; In2's p orbital along the axis of Vzz holds 1.20 electrons, and the two across it 1.15 each on average. These counts move charge from anions to cations, so they compare only between sites with like neighbours, and to about 0.03 electron. In our tests an imbalance of under 0.2 electron followed the gradient poorly.", "At La, Mg1 and Mg2, a coarser mesh of k-points may change the gradient by up to a quarter, or by 0.04 × 10²¹ V/m² where it is small.", "Where the asymmetry is near 1, Vzz's sign and axis say little.", "The remaining notes are on the crystal's structure and ground state.", "Another structure of this formula, one from Alexandria in space group C2/m, lies 15 meV per atom below the crystal."]}, "run_times": {"this_property": ["r²SCAN single point with electric field gradients, 2 runs (12 atoms): 13 s (300 k-points) and 21 s (648 k-points) on 16 vCPUs (Intel Xeon).", "r²SCAN single point (12 atoms, 300 k-points): 9 s on 16 vCPUs (AMD EPYC).", "Together these used 11 vCPU-minutes."]}}